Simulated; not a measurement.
{"step": "BH2OC(CH3)(CHC(CH3)(O))* → BHOC(CH3)(CHC(CH3)(O))* + H*", "face": "Rh(100)", "about": "Part of a network of reactions for the thermal atomic layer deposition of Rh on itself. The slab was cut from the crystal at rev-vdW-DF2's lattice (a = 3.811 Å), and is 7.6 Å thick, with its lowest 60% of atoms held. In rev-vdW-DF2 its surface energy is 14% above that of the lowest face that was tried, (111). In rev-vdW-DF2's tests of this slab with Cl, CO and an adatom, a finer k-mesh than the energies' moved an energy of adsorption by up to 0.01 eV (0.6%), a wider cell (where the site was the same) by 0.007 eV (0.4%), and more held layers by 0.02 eV (1.1%), where the percentages are of those energies' mean size.", "method": "Plane-wave PAW DFT in our DFT code. rev-vdW-DF2 made the structures and vibrations, from starts that learned potentials proposed, and r²SCAN+rVV10, optB88-vdW and RPBE are single points on those structures. optB88-vdW is close kin to rev-vdW-DF2, so their agreement shows little, and RPBE has no dispersion, so it binds large fragments too weakly. A star marks what is adsorbed. Each fragment is alone in its cell on a clean face, where a film that grows is crowded and rough. Energies are electronic, with no zero-point energy unless they say so. The slab is Rh80, with its lowest 48 atoms held, in a cell of 1.16 nm² by 25 Å, with a dipole correction. Its k-mesh is 2×2 shifted for structures and 3×3 for energies, which are extrapolated from a Gaussian smearing of 0.2 eV. Each energy had a search for lower electronic states. rev-vdW-DF2's also tested for a magnet, and the other methods have spin only where it found one. Wavenumbers are with the slab held still, so by the reduced mass the stretch of a bond to one of its atoms is too low, by up to about half where that atom is much the lighter. Reactants and products are each at their lowest found, and apart, from runs that aren't among those timed here. Free molecules and solids were relaxed in rev-vdW-DF2 too, in cells and meshes of their own, and each method has one cutoff for them and the slab. Atoms count as bonded within 1.22 times the sum of their covalent radii plus 0.1 Å, and hollows of different stacking aren't told apart.", "search": "The learned potential PET-MAD began 18 scans and 40 guesses with the bonds half made, and refined the lowest, which it also tried at 24 other places. Another learned potential climbed from 32 copies of the lowest tops. DFT tried 3 of the lowest paths, and a lower one may exist. Moves between sites and conformers are taken to be faster than the step. One calculator jumped between all these structures, which is the likely cause of any warning on its trajectory's energy.", "known_errors": ["Against 15 barriers of small molecules on Ru, Rh, Ir and NiAl, derived from measurements (three are those of functionals that match molecular beams, one of them RPBE), the mean absolute error was 0.41 eV (46% of the mean size) in rev-vdW-DF2, 0.50 (55%) in r²SCAN+rVV10, 0.35 (39%) in optB88-vdW and 0.16 (18%) in RPBE. On average rev-vdW-DF2 put the 7 from the gas 0.56 eV (77%) too low, the 5 splittings on the surface 0.29 eV (31%) too low and the 3 recombinations 0.28 eV (22%) too high. In rev-vdW-DF2, 29 differences between them of over 0.2 eV (0.87 on average) were 58% off, and 86% had the right sign. So rev-vdW-DF2 missed our pass mark (0.2 eV and 25%, with differences under 50% off and 85% right in sign). RPBE met it. Trends between faces are barely tested. No measured case had a halogen, a precursor or a large ligand, or was on Mo or a silicide.", "A random 162 steps were searched again on PET-MAD alone, about three times as hard and from another seed. In rev-vdW-DF2 its top was over 0.1 eV lower (about 14% of a typical barrier) in 24, and that much higher in 11. Only 10 of the lower ones were converged saddles that lead to the products, and those were at most 0.5 eV lower.", "As a test of the program alone, VASP made r²SCAN+rVV10 single points on the same structures for 1099 steps of smaller fragments without spin. Its barriers differed from our DFT code's by a mean 0.004 eV (0.6% of their mean size), and by at most 0.03."], "outcome": "The top is a saddle that was converged on DFT's forces, with a negative curvature along its mode. DFT relaxations from its two sides gave the structures before and after it. Those could stop at 0.05 eV/Å, so either may be a shelf and no true minimum.", "top_above_the_reactants_eV": {"rev-vdW-DF2": 0.26, "r²SCAN+rVV10": 0.25, "optB88-vdW": 0.4, "RPBE": 0.34, "range": "0.15 eV, 48% of their mean size (0.15 eV without RPBE)"}, "top_above_the_free_molecule_eV": {"rev-vdW-DF2": -1.91, "r²SCAN+rVV10": -2.51, "optB88-vdW": -1.69, "RPBE": 0.19, "range": "2.70 eV, 171% of their mean size (0.82 eV without RPBE)", "signs": "differ, but only by RPBE's"}, "reaction_energy_eV": {"rev-vdW-DF2": -0.38, "r²SCAN+rVV10": -0.49, "optB88-vdW": -0.22, "RPBE": -0.31, "range": "0.27 eV, 77% of their mean size (0.27 eV without RPBE)", "signs": "agree"}, "rates": {"about": "By transition-state theory, at kT/h over the highest in free energy of the top and the two sides, with no tunnelling, diffusion or count of equivalent paths. Where two fragments meet, a constant is per site, and is to be multiplied by both coverages. The adsorbate's atoms vibrate harmonically on a rigid slab, with imaginary modes and those under 50 cm⁻¹ raised to that, which understates the entropy of what is loosely bound.", "°C": [200, 300, 400], "forward": {"rev-vdW-DF2_zero_point_change_to_the_top_eV": -0.14, "rev-vdW-DF2_prefactor_over_the_top_at_300_°C_per_s": "3.4e+12", "log10_rate_constant_per_s": {"rev-vdW-DF2": [11.2, 11.5, 11.7], "r²SCAN+rVV10": [11.3, 11.6, 11.8], "optB88-vdW": [9.8, 10.3, 10.7], "RPBE": [10.3, 10.8, 11.1], "range": [1.5, 1.3, 1.1], "range_without_RPBE": [1.5, 1.3, 1.1]}}, "backward": {"rev-vdW-DF2_zero_point_change_to_the_top_eV": 0.0, "rev-vdW-DF2_prefactor_over_the_top_at_300_°C_per_s": "6.0e+12", "log10_rate_constant_per_s": {"rev-vdW-DF2": [5.9, 7.1, 8.0], "r²SCAN+rVV10": [4.8, 6.2, 7.2], "optB88-vdW": [6.2, 7.4, 8.2], "RPBE": [5.8, 7.0, 7.9], "range": [1.4, 1.2, 1.0], "range_without_RPBE": [1.4, 1.2, 1.0]}}, "from_the_gas": {"about": "Of an ideal gas that is trapped at every collision, and then either leaves or takes this step, on 15 sites a nm².", "collisions_per_site_and_s_at_10_Pa": [7600.0, 6900.0, 6400.0], "log10_chance_per_collision": {"rev-vdW-DF2": [0.0, 0.0, 0.0], "r²SCAN+rVV10": [0.0, 0.0, 0.0], "optB88-vdW": [0.0, 0.0, 0.0], "RPBE": [-6.1, -6.1, -6.0], "range": [6.1, 6.1, 6.0], "range_without_RPBE": [0.0, 0.0, 0.0]}}}, "in_rev-vdW-DF2": {"apart": {"BH2OC(CH3)(CHC(CH3)(O))*": "B to 2 Rh; H to 1 Rh; C to 1 Rh (×3); O to 2 Rh", "BHOC(CH3)(CHC(CH3)(O))*": "B to 4 Rh; H to 2 Rh; C to 1 Rh (×3); O to 2 Rh", "H*": "H to 2 Rh"}, "along_the_path": {"before": {"eV_against_the_top_on_the_structures_mesh": 0.0, "parting_B1–H2_Å": 1.52, "bonded": "B to 3 Rh; H to 2 Rh; H to 1 Rh; C to 1 Rh (×3); O to 2 Rh"}, "top": {"eV_against_the_top_on_the_structures_mesh": 0.0, "parting_B1–H2_Å": 1.64, "bonded": "B to 3 Rh; H to 2 Rh; H to 1 Rh; C to 1 Rh (×3); O to 2 Rh"}, "after": {"eV_against_the_top_on_the_structures_mesh": -0.46, "parting_B1–H2_Å": 3.15, "bonded": "B to 4 Rh; H to 2 Rh (×2); C to 1 Rh (×3); O to 2 Rh"}}, "at_the_top": {"bonds_to_the_slab_Å": {"B1–Rh(s)": [2.1, 2.18, 2.52], "H2–Rh(s)": [1.77, 1.85], "H3–Rh(s)": [1.78], "C5–Rh(s)": [2.18], "C10–Rh(s)": [2.09], "C12–Rh(s)": [2.15], "O17–Rh(s)": [2.16, 2.24]}, "own_bonds_Å": {"B1–H3": 1.38, "B1–O4": 1.42, "O4–C5": 1.45, "C5–C6": 1.52, "C5–C10": 1.5, "C10–C12": 1.5, "C12–C13": 1.52, "C12–O17": 1.4}, "bader_charge_e": -0.57, "bader_charges_e": {"B1": 1.23, "O4": -1.23, "C5": 0.36, "C6": 0.03, "C10": -0.1, "C12": 0.43, "C13": 0.02, "O17": -0.94}, "work_function_eV": {"clean": 5.37, "with_it": 4.89}, "d_band_centre_of_the_bonded_atoms_when_clean_eV": -1.69, "largest_move_of_a_slab_atom_Å": 0.15, "wavenumbers_cm-1": "219i 107 115 126 172 178 194 206 234 253 287 314 345 370 432 476 483 498 538 574 616 706 769 815 882 908 942 962 977 1022 1033 1078 1136 1161 1220 1283 1306 1334 1340 1391 1409 1411 1414 1421 2901 2905 2926 2969 2986 3017 3035", "structure_Å": "B1 0.00 0.00 1.41; H2 1.57 0.42 1.25; H3 -0.48 1.27 1.65; O4 -0.02 -0.90 2.52; C5 -1.09 -1.78 2.10; C6 -2.33 -1.46 2.92; H7 -2.58 -0.40 2.86; H8 -3.20 -2.05 2.59; H9 -2.12 -1.70 3.98; C10 -0.87 -3.26 1.93; H11 -1.69 -3.84 2.37; C12 0.39 -4.06 1.86; C13 1.46 -3.82 2.92; H14 2.37 -4.39 2.71; H15 1.06 -4.17 3.90; H16 1.69 -2.75 3.00; O17 0.15 -5.43 1.65; Rh(s) -1.32 -0.96 0.10; Rh(s) -1.26 1.76 0.13; Rh(s) 1.44 -0.86 0.03; Rh(s) 1.46 1.84 0.05; Rh(s) -1.33 -3.53 -0.09; Rh(s) 1.37 -3.55 0.02; Rh(s) -1.28 -6.22 0.12; Rh(s) 1.44 -6.22 0.10"}}, "notes": ["No barrier was sought between the gas and its adsorbed state."], "run_times": ["a search for a fragment's poses with the learned potential PET-MAD (97 atoms): 1,191 s on 16 vCPUs (AMD EPYC).", "a search for a step's saddles with the learned potential PET-MAD (97 atoms): 1,914 s on 16 vCPUs (AMD EPYC).", "rev-vdW-DF2 search for a saddle and its ends in our DFT code, with the learned potential PET-MAD choosing the steps, 2 runs (97 atoms): 326 to 2,196 s each on 16 vCPUs (Intel Xeon).", "rev-vdW-DF2 relaxation of a slab in our DFT code (80 atoms): 67 s on 16 vCPUs (Intel Xeon).", "rev-vdW-DF2 single point on a slab in our DFT code, with a search for lower electronic states, 3 runs (80 to 97 atoms): 36 to 509 s each on 16 vCPUs (AMD EPYC).", "r²SCAN+rVV10 single point on a slab in our DFT code, with a search for lower electronic states, 2 runs (80 to 97 atoms): 157 to 563 s each on 16 vCPUs (AMD EPYC, Intel Xeon).", "optB88-vdW single point on a slab in our DFT code, with a search for lower electronic states, 2 runs (80 to 97 atoms): 74 to 129 s each on 16 vCPUs (AMD EPYC, Intel Xeon).", "RPBE single point on a slab in our DFT code, with a search for lower electronic states, 2 runs (80 to 97 atoms): 98 to 153 s each on 16 vCPUs (Intel Xeon).", "searches for saddles and their ends with a learned potential, and not DFT (97 atoms): 27 s on one shared H100.", "rev-vdW-DF2 force constants of an adsorbate by finite differences in our DFT code, 3 runs (97 atoms): 939 to 1,321 s each on 16 vCPUs (AMD EPYC, Intel Xeon)."]}